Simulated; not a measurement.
{"formula": "SrCoNb2N4", "space_group": "Cmcm", "property": "magnetic ground state among collinear orders", "method": {"name": "r²SCAN", "program": "dft", "known_error": "On metals of V to Ni other than oxides and halides in our tests, it told rightly whether a magnet has a net moment or is an antiferromagnet in 82 of 96, made strong magnets' net moments 14% too large on average, and gave moments to 13 of 22 that have no magnetic order. Its competing phases and elements may have used any of our builds. Put on one zero, their energies agreed within 0.13 meV per atom in nine of ten, but about one magnetic run in fifty ended in another state."}, "notes": ["The moments are spins alone, and a site's is that within a sphere whose radius is about 0.4 of its atom's shortest bond.", "A label such as N2 counts that element's sites, in the structure's order.", "Plain r²SCAN's moments in the antiferromagnetic metals that we tested were about right where the measured ones are large, but 1 to 2 μB too high where those are about 2 μB or less. Plain r²SCAN also gives moments, small or large, to many metals that have no magnetic order.", "r²SCAN puts the magnetic metals Cr, Fe and Co too low in energy beside many of their compounds, so this crystal's energy above the hull may be too high."], "caution": "Some of these results are doubtful; see the notes after them.", "values": {"magnetic_order": "antiferromagnetic", "kind_of_order_is_decided_in_this_method": true, "net_moment_μB_per_formula_unit": 0.0, "site_moments_μB": {"Co": [1.57, -1.57], "Nb": [0.05, -0.05], "N2": [0.15, -0.15], "N3": [0.04, -0.04]}, "list_of_orders": [{"order": "the ground state's order (spins opposed in none of the Co–Co pairs at 3.20 Å, none at 5.64 Å and all at 5.95 Å)", "energy_meV_per_magnetic_atom": -55}, {"order": "spins opposed in none of the Co–Co pairs at 3.20 Å, all at 5.64 Å and all at 5.95 Å", "energy_meV_per_magnetic_atom": -47}, {"order": "spins opposed in half of the Co–Co pairs at 3.20 Å, 1/4 at 5.64 Å and 3/4 at 5.95 Å", "energy_meV_per_magnetic_atom": -34}, {"order": "spins opposed in none of the Co–Co pairs at 3.20 Å, none at 5.64 Å and half at 5.95 Å", "energy_meV_per_magnetic_atom": -29}, {"order": "spins opposed in all of the Co–Co pairs at 3.20 Å, half at 5.64 Å and half at 5.95 Å", "energy_meV_per_magnetic_atom": -2.0}, {"order": "parallel spins", "energy_meV_per_magnetic_atom": 0}]}, "structure": {"cell": {"a": 3.187, "b": 10.842, "c": 10.862}, "sites": [["Sr", "4c", 0, 0.1043, 0.25], ["Co", "4c", 0, 0.8359, 0.25], ["Nb", "8f", 0, 0.3684, 0.0516], ["N", "4a", 0, 0, 0], ["N", "4c", 0, 0.4299, 0.25], ["N", "8f", 0, 0.2679, 0.6059]], "relaxed_in": "r²SCAN", "starting_structure": "a calculated one from the Alexandria database"}, "ground_state": {"method": "r²SCAN", "program": "dft", "energy_above_hull_meV_per_atom": 47}, "notes_on_the_results": {"notes": ["By their coarse meshes of k-points, the list's energies can be several meV off.", "Spins are parallel out to 5.65 Å, and opposed in all of the Co–Co pairs at 5.96 Å and in none at 6.37 Å. The spins form alternating (001) layers, 5.4 Å apart.", "This is the lowest state found from 17 collinear starts. The list's distances and energies, per Co, are from rougher runs with fewer k-points, on the structure relaxed from parallel spins. With the two compared states relaxed and with the full k-points, this state lies 58 meV per Co below parallel spins. The list leaves out further states, from −29 up.", "The ground state's bands, in r²SCAN, touch or overlap only slightly, and that functional can close a real gap."]}}